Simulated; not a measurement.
{"formula": "HoCd3", "space_group": "Cmcm", "property": "phonon-limited electrical resistivity", "method": {"name": "Harmonic phonons and their coupling to the electrons by linear response in r²SCAN, without spin–orbit coupling, and then the Boltzmann equation, whose result our own script scales to the converged plasma energy", "program": "our DFT code", "known_error": "In our tests it gave 0.35 to 1.6 times the measured resistivities of 37 compounds, and typically 0.85 times, but no crystal in those tests has 4f moments."}, "notes": ["The mesh of phonons stands for a supercell 12 Å wide. The electrons' smearing of 0.4 eV, with which the phonons were calculated, can hide a weak charge-density wave. For the sums over the Fermi surface, the phonons and their coupling were interpolated onto a much denser mesh.", "The resistivity that is given without an axis is the inverse of the conductivity's mean over directions, the mean free path is a mean too, and the plasma energy a root mean square.", "The 4f moments of Ho, which would scatter the carriers too, are left out.", "In our tests on 20 superconductors, λ in r²SCAN was typically 1.5 times the value inferred from experiment.", "The remaining notes are on the crystal's structure and ground state.", "Ho is calculated as trivalent, with its 4f electrons held in the core, so their moment and levels are left out. Its PAW file is pslibrary's, regenerated with an added f projector that was set by agreement with VASP."], "caution": "Some of these results are doubtful; see the notes after them.", "structure": {"cell": {"a": 7.05, "b": 10.81, "c": 4.817}, "sites": [["Ho", "4c", 0, 0.1359, 0.25], ["Cd", "4c", 0, 0.6752, 0.25], ["Cd", "8g", 0.2155, 0.4059, 0.25]], "relaxed_in": "r²SCAN", "starting_structure": "a calculated one from the Materials Project"}, "values": {"resistivity_300K_microohm_cm": 18, "resistivity_by_axis_300K_microohm_cm": {"a": 26, "b": 18, "c": 15}, "resistivity_rise_300K_percent_per_K": 0.34, "resistivity_77K_microohm_cm": 4.0, "resistivity_of_8nm_wire_along_best_of_three_axes_300K_microohm_cm": 26, "current_weighted_mean_free_path_300K_nm": 9.3, "drude_lifetime_300K_fs": 12, "electronic_thermal_conductivity_by_wiedemann_franz_300K_W_per_m_K": 40, "plasma_energy_eV": 4.8, "plasma_energy_by_axis_eV": {"a": 4.0, "b": 4.7, "c": 5.5}, "root_mean_square_fermi_speed_1e6_m_per_s": 0.69, "states_of_both_spins_at_fermi_level_per_eV_per_atom": 0.42, "electron_phonon_coupling_lambda": 0.35, "transport_electron_phonon_coupling": 0.36, "phonon_energy_below_which_half_of_the_transport_coupling_lies_meV": 9.2, "phonon_energy_below_which_half_of_the_resistivity_at_77K_lies_meV": 8.7}, "ground_state": {"method": "r²SCAN", "program": "our DFT code", "energy_above_hull_meV_per_atom": 0, "magnetic_order_without_4f_moments": "none"}, "notes_on_the_results": {"notes": ["In μΩ cm, the resistivity is 1207 times the transport coupling, λ_tr, over the square of the plasma energy in eV, times 0.99 for how fully 300 K excites the phonons, and times 1.00 for the rest: the current favours the states that scatter least, and the bands change within kT of the Fermi level. The rise with temperature and the value at 77 K are by Ziman's formula, which at 77 K lay 10 to 80% above the full Boltzmann equation in our tests.", "The wire is a square one along c, the best of three directions at right angles, whose walls scatter every electron diffusely. Wires in other directions may differ: in our two tests on cubic metals, they gave up to 7% more in NiAl, and about twice as much in ReO₃.", "The mean free path isn't scaled to the converged plasma energy, and its convergence with the mesh for the Fermi surface wasn't checked. With an eighth of the points on the mesh for the Fermi surface, the resistivity comes out within 1%, and the wire's differs by under 1%. The full mesh's density of states is within 3% of the converged one. The phonons' own mesh wasn't refined. At q = (0.5, 0.5, 0) and q = (0.5, 0.5, 0.5) in the reciprocal axes of the cell that is given, where a distortion would double the primitive cell, the phonons are merely interpolated, so an instability there could be missed."]}, "run_times": {"this_property": ["Our DFT code, r²SCAN single point, 2 runs (8 atoms): 11 s (75 k-points) and 32 s (480 k-points) on 4 vCPUs (Intel Xeon).", "Our DFT code, r²SCAN relaxation (8 atoms, 240 k-points, 4 steps): 12 s on 16 vCPUs (Intel Xeon).", "Our DFT code, r²SCAN DFPT electron–phonon coupling with its ground state, Boltzmann resistivity and Eliashberg equations (8 atoms, 216 k-points, 8-point q-mesh, 4,096-point fine k- and q-mesh): 48 min on 60 vCPUs (Intel Xeon).", "Together these used 48 vCPU-hours."]}}